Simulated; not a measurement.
{"formula": "Al10Si2O19", "space_group": "Pm", "property": "elastic stiffness", "method": {"name": "r²SCAN, from the stresses under strains of about 1% with the atoms relaxed, at 0 K", "program": "dft", "known_error": "In our tests of r²SCAN on semiconductors and insulators without moments, the bulk modulus was typically 6% from the measured one (167 crystals), and the shear modulus 4%, mostly too high (57)."}, "notes": ["The constants are the independent ones, in Voigt's notation, with x along a and y in the plane of a and b.", "The first three moduli are a polycrystal's, as Hill's means of Reuss's and Voigt's bounds, and they give the sound speeds and the Debye temperature. The hydrostatic bulk modulus is a single crystal's, in the limit of zero pressure. The minimum conductivity is Cahill's estimate of what vibrations alone would carry in the same solid fully disordered, at high temperature, and isn't the crystal's.", "An elastically stable crystal can still have unstable vibrations.", "The remaining notes are on the crystal's structure and ground state.", "The gap in r²SCAN is typically 20 to 30% too narrow, by our tests."], "caution": "The crystal's structure or ground state is in some doubt; see the notes after the results.", "structure": {"cell": {"a": 7.392, "b": 2.907, "c": 16.04, "beta": 90.09}, "sites": [["Al", "1a", 0, 0, 0], ["Al", "1a", 0.0256, 0, 0.2399], ["Al", "1a", 0.0871, 0, 0.5488], ["Al", "1a", 0.5062, 0, 0.5267], ["Al", "1a", 0.5989, 0, 0.9764], ["Al", "1a", 0.897, 0, 0.8201], ["Al", "1b", 0.2395, 0.5, 0.3914], ["Al", "1b", 0.2623, 0.5, 0.8842], ["Al", "1b", 0.7388, 0.5, 0.1352], ["Al", "1b", 0.7685, 0.5, 0.6535], ["Si", "1a", 0.3919, 0, 0.6997], ["Si", "1a", 0.4129, 0, 0.2333], ["O", "1a", 0.1238, 0, 0.3416], ["O", "1a", 0.1278, 0, 0.8415], ["O", "1a", 0.229, 0, 0.1821], ["O", "1a", 0.3072, 0, 0.6049], ["O", "1a", 0.3785, 0, 0.4377], ["O", "1a", 0.4217, 0, 0.9029], ["O", "1a", 0.5979, 0, 0.1801], ["O", "1a", 0.6063, 0, 0.6854], ["O", "1a", 0.8134, 0, 0.9234], ["O", "1a", 0.8714, 0, 0.0901], ["O", "1a", 0.912, 0, 0.6215], ["O", "1b", 0.0923, 0.5, 0.4908], ["O", "1b", 0.1272, 0.5, 0.9827], ["O", "1b", 0.3403, 0.5, 0.7435], ["O", "1b", 0.4198, 0.5, 0.2897], ["O", "1b", 0.5917, 0.5, 0.0359], ["O", "1b", 0.6265, 0.5, 0.5494], ["O", "1b", 0.8432, 0.5, 0.765], ["O", "1b", 0.8971, 0.5, 0.2271]], "relaxed_in": "r²SCAN", "starting_structure": "a calculated one from the Materials Project"}, "values": {"bulk_modulus_GPa": 117, "shear_modulus_GPa": 71.9, "young_modulus_GPa": 179, "poisson_ratio": 0.25, "elastically_stable": true, "elastic_constants_GPa": {"C11": 182, "C12": 48.7, "C13": 70.1, "C22": 370, "C23": 97.6, "C33": 142, "C44": 87.3, "C55": 70.1, "C66": 69.5, "C15": 6.3, "C25": -3.6, "C35": 9.0, "C46": 1.2}, "density_g_per_cm3": 3.03, "hydrostatic_bulk_modulus_GPa": 109, "bulk_modulus_bounds_GPa": [109, 125], "shear_modulus_bounds_GPa": [66.6, 77.2], "universal_anisotropy_index": 0.94, "bulk_over_shear_modulus": 1.63, "young_moduli_along_x_y_z_GPa": [147, 302, 96.7], "linear_compressibilities_along_x_y_z_per_TPa": [3.44, 1.0, 4.71], "longitudinal_sound_speed_km_per_s": 8.38, "transverse_sound_speed_km_per_s": 4.87, "mean_sound_speed_km_per_s": 5.4, "debye_temperature_K": 721, "minimum_lattice_thermal_conductivity_W_per_m_K": 2.0}, "measured": ["Measured on Al5SiO9.5 (alloy, mullite, Pbam): bulk modulus 169.4 GPa (single crystal, 298 K, derived from single-crystal elastic constants, Brillouin spectroscopy).", "Measured on Al5SiO9.5 (alloy, mullite, Pbam): bulk modulus 171 GPa (single crystal, 298 K, derived from single-crystal elastic constants, Brillouin spectroscopy).", "Measured on Al5SiO9.5 (alloy, mullite, Pbam): density 3.1 g/cm³ (single crystal, 298 K).", "Measured on Al5SiO9.5 (alloy, mullite, Pbam): density 3.11 g/cm³ (single crystal, 298 K)."], "ground_state": {"method": "r²SCAN", "program": "dft", "energy_above_hull_meV_per_atom": 88, "magnetic_order": "none"}, "notes_on_the_results": {"notes": ["The remaining notes are on the crystal's structure and ground state.", "Another structure of this formula, one from the Materials Project in space group Pm too but with its atoms arranged differently, lies 13 meV per atom below the crystal."]}, "run_times": {"this_property": ["r²SCAN relaxation in a fixed cell for the elastic constants, 9 runs (31 atoms, 64 k-points): from 16 s (2 steps) to 59 s (7 steps) on 16 vCPUs (AMD EPYC), summing to 6.2 min."]}}